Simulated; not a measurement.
{"material": "amorphous Si₆₈K₂₂P₁₀ oxide", "family": "silicate glasses and oxynitrides", "design": {"base": "Si", "second": "P", "second_percent": 10, "third": "K", "third_percent": 22, "fourth": null, "fourth_percent": 0, "nitrogen": 0}, "nominal_atomic_percent": {"K": 8.09, "O": 63.24, "P": 3.68, "Si": 25.0}, "method": "One cell of this glass, which learned potentials quenched from the melt and DFT then relaxed. One cell's values scatter about the glass's. Springs kept the hot anions from pairing. So fast a quench leaves more disorder than a real glass has, and the composition may really crystallise or unmix. VASP then calculated the cells in r²SCAN+rVV10 at one k-point, without spin. A cell counts as relaxed if no force is over 0.15 eV/Å. A learned potential proposes how the ions follow a strain or a field, and directions in which it slides are pinned. That can leave one cell's modulus a fifth too high. The moduli are Voigt's averages, an upper bound. Neighbours are counted within 1.32 times the cation's usual distance to its three nearest anions, and their means are over the cations. The mean bond length averages each kind of bond's median. The formation energy is from the elements' crystals and molecules, whose runs had their own cutoff and k-meshes, with no correction. The electrons' responses are plain r²SCAN's. The spectrum is of independent electrons on a finer mesh, with the empty bands raised by HSE06's shift. Tauc's line is fitted where α is 30,000 to 200,000 per cm, and no gap is given where it ends well below the cells' lowest transitions. The index is at 633 nm, from ε∞ in a finite field, with that spectrum's dispersion.", "check_against_measurements": {"summary": "Against measurements on dense films and bulk glasses of oxides and oxynitrides, this method's mean error, and its root-mean-square error in a change, were: density 1% low and 5% (45 cases); Young's modulus 18% low and 21% (29 cases); index 1% high and 3% (34 cases); dielectric constant κ 3% low and 37% (76 cases); Tauc gap 13% low and 23% (31 cases, and 1 with no value). Over amorphous materials of all sorts, they were 1% high and 2% for 50 bond lengths, and 1% high and 13% for 53 coordination numbers. No formation energy or thermal conductivity was compared.", "properties": {"density": {"bar": "met", "least_change_taken_as_resolved": "12%"}, "Young's modulus": {"bar": "missed, with an error in a change of 21% (23% among films), against a bar of 11% and 64% for predicting no change", "least_change_taken_as_resolved": "26%"}, "refractive index": {"bar": "missed, with an error in a change of 4.1% among films, against a bar of 3.5% and 19% for predicting no change", "least_change_taken_as_resolved": "7%"}, "dielectric constant κ": {"bar": "missed, with an error in a change of 37% (45% among films), against a bar of 15% and 90% for predicting no change", "least_change_taken_as_resolved": "45%"}, "Tauc gap": {"bar": "missed, with an error in a change of 23%, against a bar of 9% and 39% for predicting no change", "least_change_taken_as_resolved": "26%"}, "mean bond length": {"bar": "missed, with an error in a change of 2.7% among films, against a bar of 2% and 22% for predicting no change", "least_change_taken_as_resolved": "4%"}, "mean coordination number": {"bar": "missed, with an error in a change of 13% (15% among films), against a bar of 10% and 69% for predicting no change", "least_change_taken_as_resolved": "17%"}}}, "atoms_in_the_cell": {"K": 8, "O": 64, "P": 4, "Si": 25}, "density_g_per_cm3": 2.241, "youngs_modulus_gpa": 40.524, "mean_coordination": 4.432, "mean_bond_length_angstrom": 1.979, "formation_energy_ev_per_atom": -2.809, "bulk_modulus_gpa": 26.624, "shear_modulus_gpa": 16.258, "failures": [], "structure_from_the_learned_potential": {"cubic_cell_side_angstrom": 11.726, "positions_angstrom": {"K": [[10.554, 9.477, 0.591], [4.757, 11.613, 8.898], [8.669, 10.492, 5.351], [7.532, 2.364, 10.486], [3.897, 10.853, 4.349], [1.402, 1.249, 6.809], [0.084, 11.593, 4.072], [9.921, 0.869, 7.965]], "O": [[0.52, 8.556, 7.488], [0.576, 5.227, 1.327], [0.144, 2.042, 9.213], [1.451, 2.092, 1.798], [2.436, 0.932, 9.164], [2.34, 11.412, 1.473], [10.004, 4.373, 1.351], [3.842, 2.681, 2.971], [8.028, 4.958, 3.007], [0.968, 0.782, 11.224], [4.904, 7.874, 5.579], [0.83, 6.695, 3.463], [7.393, 0.084, 1.75], [6.629, 5.389, 6.178], [3.359, 10.38, 10.987], [7.013, 6.641, 1.276], [2.746, 8.477, 3.158], [10.957, 5.404, 11.098], [3.789, 6.84, 7.64], [8.657, 6.217, 10.162], [2.108, 2.911, 10.639], [7.558, 7.837, 5.871], [10.823, 7.564, 9.543], [5.719, 3.036, 5.444], [1.766, 4.163, 3.384], [8.545, 2.429, 2.238], [4.143, 5.25, 5.58], [0.604, 8.982, 4.842], [1.148, 9.098, 10.058], [3.543, 7.994, 9.982], [6.604, 11.544, 10.933], [6.051, 2.395, 1.615], [6.352, 7.526, 10.744], [3.882, 1.16, 11.639], [8.517, 3.388, 8.258], [2.26, 8.346, 0.577], [6.389, 6.939, 3.742], [10.128, 3.657, 3.903], [7.07, 1.073, 6.449], [6.417, 9.647, 4.288], [8.152, 3.1, 5.26], [3.729, 5.336, 9.712], [11.149, 10.734, 6.484], [4.956, 10.964, 1.297], [11.41, 11.682, 1.622], [5.491, 4.79, 2.518], [10.045, 1.438, 5.204], [2.379, 7.16, 5.454], [6.341, 5.007, 9.889], [8.994, 5.821, 6.938], [2.144, 10.454, 6.378], [10.357, 3.674, 6.36], [6.833, 1.394, 3.974], [1.515, 6.683, 9.054], [4.012, 3.727, 0.597], [1.908, 1.635, 4.401], [5.013, 4.024, 7.751], [2.915, 6.167, 1.988], [7.0, 6.983, 8.274], [10.358, 6.92, 1.33], [4.753, 2.924, 10.006], [6.952, 9.345, 0.812], [4.737, 7.944, 1.241], [10.619, 5.042, 8.65]], "P": [[6.935, 2.067, 5.377], [1.37, 1.634, 9.953], [10.873, 5.616, 0.896], [9.747, 2.877, 5.199]], "Si": [[6.713, 5.844, 2.65], [7.568, 6.536, 6.819], [2.196, 2.575, 3.197], [0.707, 9.792, 6.382], [3.626, 11.412, 0.506], [10.235, 6.081, 9.807], [4.826, 3.43, 1.963], [3.811, 6.801, 6.033], [6.491, 10.932, 0.645], [0.559, 8.012, 8.966], [1.549, 5.527, 2.604], [5.36, 4.44, 6.247], [3.212, 7.749, 1.755], [7.195, 1.54, 2.364], [0.995, 0.65, 1.147], [2.571, 8.978, 10.837], [7.097, 6.453, 9.794], [9.506, 4.419, 7.64], [1.608, 7.895, 4.246], [3.625, 2.667, 11.165], [6.246, 7.906, 0.602], [4.962, 4.371, 9.318], [6.315, 8.188, 4.8], [9.132, 3.881, 2.611], [3.128, 6.702, 9.089]]}}, "structure_relaxed_by_dft": {"cubic_cell_side_angstrom": 11.702, "positions_angstrom": {"K": [[10.549, 9.443, 0.563], [4.698, 11.444, 8.857], [8.667, 10.477, 5.325], [7.476, 2.312, 10.424], [3.884, 10.878, 4.309], [1.373, 1.244, 6.798], [0.079, 11.568, 4.057], [9.895, 0.858, 7.948]], "O": [[0.52, 8.539, 7.462], [0.563, 5.205, 1.356], [0.134, 2.045, 9.199], [1.431, 2.093, 1.799], [2.422, 0.931, 9.148], [2.323, 11.394, 1.489], [9.965, 4.379, 1.334], [3.835, 2.644, 2.951], [8.004, 4.945, 3.008], [0.967, 0.785, 11.2], [4.914, 7.872, 5.574], [0.833, 6.677, 3.482], [7.385, 0.076, 1.744], [6.639, 5.383, 6.137], [3.341, 10.354, 10.986], [6.971, 6.592, 1.245], [2.75, 8.461, 3.164], [10.96, 5.416, 11.082], [3.805, 6.843, 7.642], [8.641, 6.202, 10.152], [2.099, 2.907, 10.617], [7.556, 7.839, 5.839], [10.788, 7.551, 9.503], [5.712, 3.034, 5.427], [1.777, 4.143, 3.399], [8.546, 2.412, 2.242], [4.137, 5.254, 5.568], [0.606, 8.989, 4.832], [1.135, 9.081, 10.036], [3.525, 7.962, 9.998], [6.567, 11.479, 10.91], [6.054, 2.4, 1.598], [6.34, 7.536, 10.699], [3.873, 1.163, 11.636], [8.465, 3.399, 8.21], [2.219, 8.331, 0.596], [6.379, 6.954, 3.712], [10.12, 3.666, 3.897], [7.052, 1.069, 6.429], [6.402, 9.664, 4.267], [8.142, 3.087, 5.233], [3.711, 5.311, 9.694], [11.152, 10.743, 6.489], [4.94, 10.938, 1.324], [11.361, 11.651, 1.605], [5.463, 4.775, 2.549], [10.035, 1.436, 5.176], [2.379, 7.171, 5.469], [6.326, 5.002, 9.881], [9.008, 5.826, 6.903], [2.177, 10.429, 6.383], [10.342, 3.656, 6.349], [6.81, 1.397, 3.958], [1.507, 6.666, 9.028], [4.009, 3.733, 0.591], [1.917, 1.6, 4.397], [5.024, 4.03, 7.73], [2.908, 6.148, 1.989], [6.999, 6.966, 8.24], [10.344, 6.913, 1.336], [4.746, 2.908, 9.98], [6.938, 9.308, 0.839], [4.71, 7.929, 1.217], [10.596, 5.011, 8.64]], "P": [[6.923, 2.062, 5.359], [1.36, 1.637, 9.934], [10.852, 5.609, 0.902], [9.735, 2.872, 5.182]], "Si": [[6.689, 5.83, 2.646], [7.575, 6.533, 6.781], [2.193, 2.552, 3.197], [0.727, 9.789, 6.377], [3.614, 11.392, 0.526], [10.215, 6.062, 9.788], [4.816, 3.42, 1.959], [3.817, 6.807, 6.033], [6.472, 10.889, 0.661], [0.553, 7.995, 8.937], [1.549, 5.506, 2.621], [5.363, 4.441, 6.221], [3.197, 7.731, 1.757], [7.187, 1.534, 2.352], [0.976, 0.65, 1.147], [2.549, 8.957, 10.832], [7.085, 6.446, 9.767], [9.487, 4.414, 7.611], [1.609, 7.889, 4.253], [3.618, 2.663, 11.141], [6.222, 7.879, 0.59], [4.956, 4.359, 9.298], [6.31, 8.198, 4.775], [9.115, 3.875, 2.605], [3.122, 6.682, 9.079]]}}, "run_times": ["melt and quench on the learned potential PET-MAD-S 1.6 (with VASP's single points, to correct its pressure), 6 runs (101 to 102 atoms): 7,826 to 13,960 s each on 4 vCPUs (AMD EPYC).", "r²SCAN+rVV10 relaxation in VASP, 6 runs (101 to 102 atoms): 372 to 1,907 s each on 16 vCPUs (AMD EPYC).", "r²SCAN response to a field in VASP, 4 runs (101 to 102 atoms): 1,896 to 2,676 s each on 16 vCPUs (AMD EPYC).", "r²SCAN response to a field in VASP (again, by damped steps, as the Born charges had missed their sum rule) (101 atoms): 2,874 s on 16 vCPUs (AMD EPYC).", "r²SCAN+rVV10 force constants in VASP, 4 runs (101 to 102 atoms): 452 to 843 s each on 16 vCPUs (AMD EPYC, Intel Xeon).", "r²SCAN+rVV10 elastic constants in VASP, 6 runs (101 to 102 atoms): 938 to 1,898 s each on 16 vCPUs (AMD EPYC, Intel Xeon).", "HSE06 levels in VASP, 4 runs (101 to 102 atoms): 198 to 318 s each on 16 vCPUs (AMD EPYC).", "r²SCAN optical spectrum in VASP, 4 runs (101 to 102 atoms): 793 to 1,054 s each on 16 vCPUs (AMD EPYC)."]}